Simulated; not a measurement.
{"formula": "Y2Pd4InSn", "space_group": "P-3m1", "property": "relaxed structure and formation energy", "method": {"name": "r²SCAN", "program": "dft", "known_error": "On alloys and other crystals with few anions or none in our tests, it missed measured formation enthalpies by 0.05 eV per atom and volumes by 1.5% on average. Its competing phases and elements may have used any of our builds. Put on one zero, their energies agreed within 0.13 meV per atom in nine of ten, but about one magnetic run in fifty ended in another state."}, "notes": ["A learned potential took the relaxation's first steps, and DFT finished it. No distortion of lower symmetry was looked for, except any that an order of spins or orbitals brings, so the crystal may be unstable against one.", "The values with spin–orbit coupling rest on a further run, with no atom moved. All the others leave it out.", "The hull is built from a list of measured and predicted phases of these elements, in the same method. Most of those were relaxed by a learned potential and then loosely by DFT, which in a few left the potential's cell as it was.", "In our tests the cohesive energies of 22 transition metals missed by 0.4 eV per atom on average, and a compound carries its elements' errors in proportion.", "The states at the Fermi level are averaged over about 0.1 eV.", "A label such as Pd1 counts that element's sites, in the structure's order.", "Our list of phases has no other structure of this formula, so none was compared.", "r²SCAN puts grey tin, the reference for Sn, about 0.1 eV per atom too far below white tin, the metal (against the real difference in Mehl et al., arXiv:2010.07168). So a metal's formation energy can be about 0.1 eV too high for each Sn atom, as our fit to measured intermetallics also finds, with a wide scatter. That changes its energy above the hull only where elemental Sn is a competing phase."], "values": {"formation_energy_eV_per_atom": -0.893, "energy_above_hull_meV_per_atom": 1, "cohesive_energy_eV_per_atom": 4.68, "band_gap_eV": 0.0, "states_at_fermi_level_per_eV_per_atom": 0.56, "unenhanced_sommerfeld_coefficient_mJ_per_K2_per_mol_of_atoms": 1.32, "density_g_per_cm3": 8.62, "volume_Å3_per_atom": 20.17, "magnetic_order": "none", "formation_energy_with_spin_orbit_eV_per_atom": -0.89, "band_gap_with_spin_orbit_eV": 0.0, "states_at_fermi_level_with_spin_orbit_per_eV_per_atom": 0.56, "dimensions_of_bonding": 3, "is_polar": false, "nearest_neighbours_Å": {"Pd–In": 2.74, "Pd–Sn": 2.75, "Y–Pd": 2.98}, "neighbours": {"Y": "8 Pd (1 at 2.98, 1 at 3.00 and 6 at 3.02 Å), 3 In at 3.45 Å and 3 Sn at 3.46 Å", "Pd1": "3 Sn at 2.75 Å, 4 Pd (1 at 2.95 and 3 at 3.05 Å) and 4 Y (1 at 3.00 and 3 at 3.02 Å)", "Pd2": "3 In at 2.74 Å, 4 Pd (1 at 2.95 and 3 at 3.03 Å) and 4 Y (1 at 2.98 and 3 at 3.02 Å)", "In": "6 Pd at 2.74 Å and 6 Y at 3.45 Å", "Sn": "6 Pd at 2.75 Å and 6 Y at 3.46 Å"}, "lowest_mixture_of_other_formulas": [{"formula": "YPd2In", "space_group": "P6_3/mmc", "share_of_atoms": 0.5, "formation_energy_eV_per_atom": -0.876, "structure_is_by_analogy": true}, {"formula": "YPd2Sn", "space_group": "P6_3/mmc", "share_of_atoms": 0.5, "formation_energy_eV_per_atom": -0.913, "structure_is_by_analogy": true}], "energy_above_that_mixture_meV_per_atom": 1}, "structure": {"cell": {"a": 4.567, "c": 8.93}, "sites": [["Y", "2d", "1/3", "2/3", 0.2498], ["Pd", "2d", "1/3", "2/3", 0.5861], ["Pd", "2d", "1/3", "2/3", 0.9162], ["In", "1a", 0, 0, 0], ["Sn", "1b", 0, 0, 0.5]], "relaxed_in": "r²SCAN", "before_relaxation": {"source": "a calculated one from the Open Quantum Materials Database", "space_group": "P-3m1", "cell": {"a": 4.586, "c": 8.964}, "sites": [["Y", "2d", "1/3", "2/3", 0.2498], ["Pd", "2d", "1/3", "2/3", 0.5873], ["Pd", "2d", "1/3", "2/3", 0.9137], ["In", "1a", 0, 0, 0], ["Sn", "1b", 0, 0, 0.5]]}}, "notes_on_the_results": {"notes": ["The formation energy is relative to hcp Y (ferromagnetic in r²SCAN, unlike the real metal; the moments lower that metal by about 40 meV per Y atom), fcc Pd (ferromagnetic in r²SCAN, unlike the real metal; the moments lower that metal by about 10 meV per Pd atom), tetragonal In and grey Sn.", "The YPd₂Sn in the mixture lies 28 meV per atom below a measured form, which is in space group Fm-3m (COD 1523938).", "The relaxed crystal is itself among the listed phases, one from OQMD.", "No lower state came from starting with parallel or opposed spins."]}, "run_times": {"relaxation_and_ground_state": ["The learned potential PET-MAD, first guess at the structure, which DFT may not use (8 atoms): 14 s on 4 vCPUs (Intel Xeon).", "r²SCAN single point, 8 runs (8 atoms): from 8 s (256 k-points, light settings) to 21 s (726 k-points) on 4 vCPUs (AMD EPYC), summing to 1.7 min.", "r²SCAN single point, 4 runs (16 atoms, 128 k-points, spin-polarised, light settings): 9 to 19 s each on 16 vCPUs (AMD EPYC), summing to 55 s.", "r²SCAN relaxation (8 atoms, 288 k-points, 5 steps): 8 s on 16 vCPUs (AMD EPYC).", "r²SCAN single point with band energies (8 atoms, 375 k-points, bands at 208 k-points): 11 s on 16 vCPUs (AMD EPYC).", "r²SCAN single point with density of states (8 atoms, 196 k-points, 1,568-point k-mesh for the density of states): 12 s on 16 vCPUs (AMD EPYC).", "r²SCAN+SOC single point with density of states (8 atoms, 196 k-points, 1,568-point k-mesh for the density of states): 23 s on 16 vCPUs (AMD EPYC).", "Together these used 37 vCPU-minutes."]}}